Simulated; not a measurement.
{"formula": "TlU(AsO4)2", "space_group": "P-3m1", "property": "relaxed structure and formation energy", "method": {"name": "r²SCAN+U (U = 1 eV on uranium)", "program": "dft", "known_error": "On oxides and halides of Ce and uranium in our tests, it missed measured formation enthalpies by 0.04 eV per atom on average."}, "notes": ["A learned potential took the relaxation's first steps, and DFT finished it. No distortion of lower symmetry was looked for, except any that an order of spins or orbitals brings, so the crystal may be unstable against one.", "The values with spin–orbit coupling rest on a further run, with no atom moved and the spins started along c. All the others leave it out.", "The hull is built from a list of measured and predicted phases of these elements, in the same method. Most of those were relaxed by a learned potential and then loosely by DFT, which in a few left the potential's cell as it was.", "The energies of the metals with a U, and of O₂, F₂ and Cl₂, each have a shift that is fitted to measured formation enthalpies.", "A label such as O1 counts that element's sites, in the structure's order.", "Our list of phases has no other structure of this formula, so none was compared.", "The moments on uranium are the spins alone, without the orbital moment, which opposes the spin and is usually as large or larger. The real moments on uranium, and their order, may be quite different, or they may vanish.", "Uranium has no stable isotope, so this crystal is radioactive.", "The formation energy isn't corrected for spin–orbit coupling.", "In our tests on UO₂, CeO₂ and CeF₃, the gap in r²SCAN+U was about 1 to 3 eV too narrow (against the measured gaps in Chen and Kaltsoyannis, J. Phys. Chem. C 126, 11426, 2022; Lukens et al., Chemical Science, 2023; and Itoh et al., Journal of Luminescence, 2009).", "With spin–orbit coupling a gap in r²SCAN+U is usually too narrow, so it needn't be nearer the real one than the gap without.", "r²SCAN+U can choose the wrong magnetic order, or give one to a crystal that really has none."], "caution": "Some of these results are doubtful; see the notes after them.", "structure": {"cell": {"a": 5.658, "c": 7.915}, "sites": [["Tl", "1a", 0, 0, 0], ["U", "1b", 0, 0, 0.5], ["As", "2d", "1/3", "2/3", 0.2499], ["O", "2d", "1/3", "2/3", 0.0445], ["O", "6i", 0.174, 0.826, 0.3381]], "relaxed_in": "r²SCAN+U (U = 1 eV on uranium)", "before_relaxation": {"source": "a calculated one from the Alexandria database", "space_group": "P-3m1", "cell": {"a": 5.732, "c": 8.367}, "sites": [["Tl", "1a", 0, 0, 0], ["U", "1b", 0, 0, 0.5], ["As", "2d", "1/3", "2/3", 0.2633], ["O", "2d", "1/3", "2/3", 0.065], ["O", "6i", 0.1729, 0.8271, 0.3476]]}}, "values": {"formation_energy_eV_per_atom": -1.964, "energy_above_hull_meV_per_atom": 37, "band_gap_eV": 2.36, "gap_is_direct": false, "least_direct_gap_eV": 2.38, "density_g_per_cm3": 5.45, "volume_Å3_per_atom": 18.29, "magnetic_order": "ferromagnetic", "kind_of_order_is_decided_in_this_method": false, "net_moment_μB_per_formula_unit": 1.0, "band_gap_with_spin_orbit_eV": 2.16, "dimensions_of_bonding": 3, "is_polar": false, "nearest_neighbours_Å": {"As–O": 1.63, "U–O": 2.13, "Tl–O": 3.17}, "neighbours": {"Tl": "12 O (6 at 3.17 and 6 at 3.29 Å)", "U": "6 O at 2.13 Å [UO₆ octahedron]", "As": "4 O (1 at 1.63 and 3 at 1.71 Å) [AsO₄ tetrahedron, angles 104 to 114°]", "O1": "1 As at 1.63 Å and 3 Tl at 3.29 Å", "O2": "1 As at 1.71 Å, 1 U at 2.13 Å and 1 Tl at 3.17 Å"}, "shortest_distances_of_other_pairs_Å": {"Tl–U": 3.96}, "lowest_mixture_of_other_formulas": [{"formula": "UO(AsO4)", "space_group": "C2/c", "share_of_atoms": 0.583, "formation_energy_eV_per_atom": -2.474, "structure_is_from": "Alexandria"}, {"formula": "TlAsO3", "space_group": "R-3", "share_of_atoms": 0.417, "formation_energy_eV_per_atom": -1.34, "structure_is_by_analogy": true}], "energy_above_that_mixture_meV_per_atom": 37}, "notes_on_the_results": {"notes": ["Another state ties with parallel spins, which are shown by convention.", "The lowest orders that were compared lie within 1 meV per magnetic atom of each other, so in this method the crystal would order only below about 10 K, if at all, unless other pairs of spins couple more strongly.", "Through its 12 O, Tl shares faces with 2 U, and edges with 6 Tl and 6 As. Through its 6 O, U shares faces with 2 Tl, and corners with 6 As. Through its 4 O, As shares edges with 3 Tl, and corners with 3 U.", "The formation energy is relative to hcp Tl, uranium's fitted energy, black As (not its usual form) and O₂'s fitted energy.", "The magnetic order is undecided, since the lowest states are too close to rank with confidence.", "The gap depends on the order: in r²SCAN+U and on the same k-points, another state, with opposed spins and no net moment, has a gap that is 0.11 eV wider.", "Occupations of the f shells' natural orbitals, out of 1 for each spin, with U = 1 eV on uranium: U, majority 0.99, 0.21, 0.18 × 2, 0.09 × 3 and minority 0.16, 0.14 × 2, 0.09 × 3, 0.00. These 5f orbitals are found without spin–orbit coupling, which would mix them, so the real states are combinations of them.", "The electrons with a U may settle in several states, and this is the lowest that a search found in this cell.", "The band gap is indirect, from L to M. Both edges of the gap belong to the majority spin. The least direct gap within one spin lies at L."]}, "run_times": {"relaxation_and_ground_state": ["The learned potential PET-OMat, first guess at the structure, which DFT may not use (12 atoms): 11 s on 4 vCPUs (AMD EPYC).", "r²SCAN+U single point, 8 runs: from 16 s (12 atoms, 48 k-points, light settings) to 28 s (24 atoms, 32 k-points, spin-polarised, light settings) on 4 vCPUs (Intel Xeon), summing to 2.7 min.", "r²SCAN+U single point, 2 runs (24 atoms, spin-polarised, light settings): 12 s (24 k-points) and 14 s (32 k-points) on 16 vCPUs (Intel Xeon).", "r²SCAN+U search for the lowest filling of the orbitals, 2 runs (12 atoms, 18 k-points, spin-polarised, light settings): 13 to 53 s each on 4 vCPUs (Intel Xeon).", "r²SCAN+U relaxation, 4 runs (spin-polarised): from 25 s (12 atoms, 240 k-points, 2 steps) to 1.8 min (24 atoms, 144 k-points, 2 steps) on 16 vCPUs (Intel Xeon), summing to 3.9 min.", "r²SCAN+U single point with band energies, 2 runs (12 atoms, 288 k-points, spin-polarised): 18 s (bands at 14 k-points) and 25 s (bands at 38 k-points) on 16 vCPUs (Intel Xeon).", "r²SCAN+U single point with band energies (12 atoms, 36 k-points, bands at 15 k-points, spin-polarised): 34 s on 4 vCPUs (Intel Xeon).", "r²SCAN+U+SOC single point with band energies, 2 runs (12 atoms, 36 k-points): 46 s (bands at 15 k-points) and 3.1 min (with a search for the band edges over many further k-points) on 16 vCPUs (Intel Xeon).", "Together these used 2.7 vCPU-hours."]}}